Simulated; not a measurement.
{"formula": "NaCoGaF6", "space_group": "P-31c", "property": "electric field gradients and quadrupole couplings", "method": {"name": "r²SCAN+U (U = 2.3 eV on Co)", "program": "dft", "known_error": "In our tests on 74 crystals, none a known magnet or with a U, 83 quadrupole couplings lay typically 10% from the measured ones, but small ones can be far off, and in four salts with nearly degenerate d orbitals Fe's Mössbauer splittings were mostly 1.6 to 3 times too large."}, "notes": ["The gradients are for atoms at rest. Vzz is the tensor's principal value of largest size. A coupling is the size of eQVzz/h, for the isotope's tabulated quadrupole moment Q (Stone, IAEA, INDC(NDS)-0833, 2021).", "The gradients are those of the magnetic state, whose order, uneven filling of the orbitals or slight distortion can give a site a gradient or an asymmetry that the structure's symmetry forbids. Where it makes a site's atoms differ, the largest is given. An NQR line leaves out the hyperfine field of that order, which would split it.", "The remaining notes are on the crystal's structure and ground state.", "In our tests on five chlorides and bromides, the gap in r²SCAN with a U was up to 1.5 eV too narrow. We have tested no fluoride, whose gap may be several eV too narrow.", "r²SCAN+U can choose the wrong magnetic order, or give one to a crystal that really has none."], "caution": "Some of these results are doubtful; see the notes after them.", "structure": {"cell": {"a": 5.223, "c": 9.544}, "sites": [["Na", "2b", 0, 0, 0], ["Co", "2c", "1/3", "2/3", 0.25], ["Ga", "2d", "2/3", "1/3", 0.25], ["F", "12i", 0.0215, 0.3699, 0.6413]], "relaxed_in": "r²SCAN+U (U = 2.3 eV on Co)", "starting_structure": "a calculated one from the Alexandria database"}, "values": {"sites": {"Na": {"Vzz_1e21_V_per_m2": -0.08, "asymmetry": 0.0, "isotope": "23Na", "quadrupole_coupling_size_MHz": 0.202, "highest_NQR_line_MHz": 0.101}, "Co": {"Vzz_1e21_V_per_m2": 9.66, "asymmetry": 0.0, "isotope": "59Co", "quadrupole_coupling_size_MHz": 98.1, "highest_NQR_line_MHz": 21.0}, "Ga": {"Vzz_1e21_V_per_m2": 1.76, "asymmetry": 0.0, "Vzz_axis": "along c", "isotope": "69Ga", "quadrupole_coupling_size_MHz": 7.29, "highest_NQR_line_MHz": 3.65}, "F": {"Vzz_1e21_V_per_m2": -7.66, "asymmetry": 0.91}}}, "ground_state": {"method": "r²SCAN+U", "program": "dft", "energy_above_hull_meV_per_atom": 4, "magnetic_order": "ferromagnetic", "kind_of_order_is_decided_in_this_method": false}, "notes_on_the_results": {"notes": ["By Löwdin's projections, Ga's p orbital along the axis of Vzz holds 0.35 electrons, and the two across it 0.38 each on average. These counts move charge from anions to cations, so they compare only between sites with like neighbours, and to about 0.03 electron. In our tests an imbalance of under 0.2 electron followed the gradient poorly.", "Where the asymmetry is near 1, Vzz's sign and axis say little.", "The remaining notes are on the crystal's structure and ground state.", "The magnetic order is undecided, since the lowest states are too close to rank with confidence.", "The electrons with a U may settle in several states, and this is the lowest that a search found in this cell."]}, "run_times": {"this_property": ["r²SCAN+U single point with electric field gradients (18 atoms, 196 k-points, spin-polarised): 15 s on 16 vCPUs (Intel Xeon).", "r²SCAN+U single point (18 atoms, 196 k-points, spin-polarised): 36 s on 16 vCPUs (Intel Xeon).", "Together these used 14 vCPU-minutes."]}}